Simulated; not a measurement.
{"formula": "Cs2Cr2UO9(NO3)2", "space_group": "P-1", "property": "Bader charges", "method": {"name": "r²SCAN, with Bader's analysis of the density", "program": "our DFT code", "known_error": "In our tests on over 100 crystals, our DFT code's and VASP's mean charges of an element differed by 0.01 e in the median, and by about 0.3 e at most, in perchlorates, where our DFT code's match a calculation with all the electrons."}, "notes": ["Sites are numbered by element in the order of the structure's list, and are given only where an element's atoms differ by 0.05 e or more.", "A Bader charge is not an oxidation state: in a salt it's usually smaller, and in an alloy it also counts how the atoms share the space.", "Our own script averages the atoms' charges, and gives any maximum of the density on a bond between two like atoms of a non-metal or metalloid to those atoms.", "The values leave out spin–orbit coupling.", "The remaining notes are on the crystal's structure and ground state.", "Where empty 5f levels set the gap, that in r²SCAN can be far narrower than a hybrid functional's, and we haven't tested it against measurement.", "With spin–orbit coupling a gap in r²SCAN is usually too narrow, so it needn't be nearer the real one than the gap without."], "caution": "The crystal's structure or ground state is in some doubt; see the notes after the results.", "values": {"mean_charges_e": {"Cs": 0.94, "Cr": 2.18, "U": 3.07, "N": 0.9, "O": -0.74}, "charges_of_unlike_sites_e": {"O1": -0.91, "O2": -0.47, "O3": -0.6, "O4": -0.49, "O5": -0.59, "O6": -0.77, "O7": -0.58, "O8": -0.79, "O9": -0.57, "O10": -0.77, "O11": -0.92, "O12": -0.92, "O13": -0.8, "O14": -0.92, "O15": -1.0}, "mean_basin_volumes_Å3": {"Cs": 37.0, "Cr": 7.3, "U": 14.6, "N": 5.7, "O": 17.2}}, "structure": {"cell": {"a": 8.227, "b": 8.381, "c": 11.883, "alpha": 71.27, "beta": 88.65, "gamma": 79.13}, "sites": [["Cs", "2i", 0.1891, 0.3584, 0.3947], ["Cs", "2i", 0.2285, 0.0952, 0.0663], ["Cr", "2i", 0.3188, 0.8098, 0.4518], ["Cr", "2i", 0.4906, 0.6757, 0.2564], ["U", "2i", 0.2793, 0.7685, 0.7726], ["N", "2i", 0.1429, 0.1407, 0.7271], ["N", "2i", 0.1854, 0.5626, 0.0104], ["O", "2i", 0.0835, 0.7529, 0.7221], ["O", "2i", 0.0929, 0.2924, 0.7084], ["O", "2i", 0.1248, 0.027, 0.8256], ["O", "2i", 0.1309, 0.4779, 0.1013], ["O", "2i", 0.1532, 0.7259, 0.9738], ["O", "2i", 0.1728, 0.7045, 0.4732], ["O", "2i", 0.2198, 0.0816, 0.6506], ["O", "2i", 0.2605, 0.9933, 0.3545], ["O", "2i", 0.2758, 0.4945, 0.9437], ["O", "2i", 0.3029, 0.6935, 0.2174], ["O", "2i", 0.3764, 0.8315, 0.5773], ["O", "2i", 0.4046, 0.5146, 0.7358], ["O", "2i", 0.4344, 0.1738, 0.8358], ["O", "2i", 0.4711, 0.7867, 0.8284], ["O", "2i", 0.4917, 0.6958, 0.4]], "relaxed_in": "r²SCAN", "starting_structure": "a measured one from the Crystallography Open Database"}, "ground_state": {"method": "r²SCAN", "program": "our DFT code", "energy_above_hull_meV_per_atom": 0, "magnetic_order": "none"}, "notes_on_the_results": {"notes": ["The basins leave out 2% of the cell, where the density is under 0.001 electrons per bohr³.", "The remaining notes are on the crystal's structure and ground state.", "The ground state's band edges weren't searched for again with spin–orbit coupling, so its gap with that may be too wide."]}, "run_times": {"this_property": ["Our DFT code, r²SCAN single point with Bader charges (44 atoms, 72 k-points): 93 s on 16 vCPUs (AMD EPYC)."]}}